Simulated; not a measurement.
{"step": "Co(CH3CH(CH2)CH3)(tmeda)Cl* → Co(tmeda)Cl* + CH3CH(CH2)CH3*", "abbreviations": {"CH3CH(CH2)CH3": "isobutyl, C4H9", "tmeda": "tetramethylethylenediamine, C6H16N2"}, "face": "CoAl(110)", "about": "Part of a network of reactions for the thermal atomic layer deposition of CoAl on itself. The slab was cut from the crystal at rev-vdW-DF2's lattice (a = 2.839 Å), and is 6.2 Å thick, with its lowest 50% of atoms held and Al and Co outermost. It's the face that NiAl and RhAl have lowest in rev-vdW-DF2, and its surface energy is 5% above that of CoAl's own lowest, (210), at the middle of the film's range of chemical potentials. In rev-vdW-DF2's tests of this slab with Cl, CO and an adatom, a finer k-mesh than the energies' moved an energy of adsorption by up to 0.02 eV (0.8%), a wider cell (where the site was the same) by 0.006 eV (0.3%), and more held layers by 0.04 eV (1.9%), where the percentages are of those energies' mean size. The clean slab has no moment in rev-vdW-DF2, but r²SCAN+rVV10 has a magnetic state that is 41 meV an atom lower, which isn't used.", "method": "Plane-wave PAW DFT in our DFT code. rev-vdW-DF2 made the structures and vibrations, from starts that learned potentials proposed, and r²SCAN+rVV10, optB88-vdW and RPBE are single points on those structures. optB88-vdW is close kin to rev-vdW-DF2, so their agreement shows little, and RPBE has no dispersion, so it binds large fragments too weakly. A star marks what is adsorbed. Each fragment is alone in its cell on a clean face, where a film that grows is crowded and rough. Energies are electronic, with no zero-point energy unless they say so. The slab is Al56Co56, with its lowest 56 atoms held, in a cell of 1.60 nm² by 27.5 Å, with a dipole correction. Its k-mesh is 2×2 shifted for structures and 2×2 shifted for energies, which are extrapolated from a Gaussian smearing of 0.2 eV. Each energy had a search for lower electronic states. rev-vdW-DF2's also tested for a magnet, and the other methods have spin only where it found one. Wavenumbers are with the slab held still, so by the reduced mass the stretch of a bond to one of its atoms is too low, by up to about half where that atom is much the lighter. Reactants and products are each at their lowest found, and apart, from runs that aren't among those timed here. Atoms count as bonded within 1.22 times the sum of their covalent radii plus 0.1 Å, and hollows of different stacking aren't told apart.", "search": "The learned potential PET-MAD began 18 scans and 40 guesses with the bonds half made, and refined the lowest, which it also tried at 24 other places. Another learned potential climbed from 32 copies of the lowest tops. A second search began from a low pose of Co(CH3CH(CH2)CH3)(tmeda)Cl* that DFT had relaxed. DFT tried 5 of the lowest paths, and a lower one may exist. Moves between sites and conformers are taken to be faster than the step. One calculator jumped between all these structures, which is the likely cause of any warning on its trajectory's energy.", "known_errors": ["Against 15 barriers of small molecules on Ru, Rh, Ir and NiAl, derived from measurements (three are those of functionals that match molecular beams, one of them RPBE), the mean absolute error was 0.41 eV (46% of the mean size) in rev-vdW-DF2, 0.50 (55%) in r²SCAN+rVV10, 0.35 (39%) in optB88-vdW and 0.16 (18%) in RPBE. On average rev-vdW-DF2 put the 7 from the gas 0.56 eV (77%) too low, the 5 splittings on the surface 0.29 eV (31%) too low and the 3 recombinations 0.28 eV (22%) too high. In rev-vdW-DF2, 29 differences between them of over 0.2 eV (0.87 on average) were 58% off, and 86% had the right sign. So rev-vdW-DF2 missed our pass mark (0.2 eV and 25%, with differences under 50% off and 85% right in sign). RPBE met it. Trends between faces are barely tested. No measured case had a halogen, a precursor or a large ligand, or was on Mo or a silicide.", "In all 26 whole reactions that were checked against tabulated enthalpies (of metal halides, carbonyls and RuO₄), all four methods put the way from the gaseous precursor to the film too far uphill, by a mean 1.6 to 1.9 eV a molecule (47% to 57% of the mean size). Their spread doesn't show this error, and how it's shared among the steps is unknown.", "A random 162 steps were searched again on PET-MAD alone, about three times as hard and from another seed. In rev-vdW-DF2 its top was over 0.1 eV lower (about 14% of a typical barrier) in 24, and that much higher in 11. Only 10 of the lower ones were converged saddles that lead to the products, and those were at most 0.5 eV lower.", "As a test of the program alone, VASP made r²SCAN+rVV10 single points on the same structures for 1099 steps of smaller fragments without spin. Its barriers differed from our DFT code's by a mean 0.004 eV (0.6% of their mean size), and by at most 0.03."], "outcome": "In DFT a rough band between a minimum of the reactants and one of the products showed no saddle above both, so the top is the highest minimum on it.", "top_above_the_reactants_eV": {"rev-vdW-DF2": 0.1, "optB88-vdW": 0.15, "RPBE": 0.34}, "reaction_energy_eV": {"rev-vdW-DF2": -0.66, "optB88-vdW": -0.6, "RPBE": -0.63, "signs": "agree"}, "rates": {"about": "By transition-state theory, at kT/h over the highest in free energy of the top and the two sides, with no tunnelling, diffusion or count of equivalent paths. Where two fragments meet, a constant is per site, and is to be multiplied by both coverages. The adsorbate's atoms vibrate harmonically on a rigid slab, with imaginary modes and those under 50 cm⁻¹ raised to that, which understates the entropy of what is loosely bound.", "°C": [200, 300, 400], "forward": {"rev-vdW-DF2_zero_point_change_to_the_top_eV": -0.04, "rev-vdW-DF2_prefactor_over_the_top_at_300_°C_per_s": "1.1e+13", "log10_rate_constant_per_s": {"rev-vdW-DF2": [12.4, 12.5, 12.7], "r²SCAN+rVV10": [13.0, 13.1, 13.1], "optB88-vdW": [11.9, 12.1, 12.3], "RPBE": [9.8, 10.4, 10.9], "range": [3.2, 2.7, 2.2], "range_without_RPBE": [1.1, 1.0, 0.8]}}, "backward": {"rev-vdW-DF2_zero_point_change_to_the_top_eV": -0.1, "rev-vdW-DF2_prefactor_over_the_top_at_300_°C_per_s": "1.4e+13", "log10_rate_constant_per_s": {"rev-vdW-DF2": [6.0, 7.3, 8.2], "r²SCAN+rVV10": [4.3, 5.9, 7.1], "optB88-vdW": [6.1, 7.4, 8.3], "RPBE": [3.7, 5.4, 6.6], "range": [2.4, 2.0, 1.7], "range_without_RPBE": [1.8, 1.5, 1.2]}}}, "in_rev-vdW-DF2": {"apart": {"Co(CH3CH(CH2)CH3)(tmeda)Cl*": "Co to 2 Al and 2 Co; C to 1 Co; H to 1 Co; Cl to 1 Al", "Co(tmeda)Cl*": "Co to 2 Al and 1 Co; Cl to 1 Co", "CH3CH(CH2)CH3*": "C to 1 Al and 2 Co"}, "along_the_path": {"before": {"eV_against_the_top_on_the_structures_mesh": 0.0, "parting_Co1–C2_Å": 2.57, "bonded": "Co to 2 Al and 2 Co; C to 2 Co; H to 1 Co; Cl to 1 Al and 1 Co"}, "top": {"eV_against_the_top_on_the_structures_mesh": 0.0, "parting_Co1–C2_Å": 2.57, "bonded": "Co to 2 Al and 2 Co; C to 2 Co; H to 1 Co; Cl to 1 Al and 1 Co"}, "after": {"eV_against_the_top_on_the_structures_mesh": -0.44, "parting_Co1–C2_Å": 3.73, "bonded": "Co to 2 Al and 1 Co; C to 1 Al and 2 Co; H to 1 Co; Cl to 1 Al and 2 Co"}}, "at_the_top": {"bonds_to_the_slab_Å": {"Co1–Al(s)": [2.29, 2.41], "Co1–Co(s)": [2.59, 2.75], "C2–Co(s)": [2.06, 2.27], "H3–Co(s)": [1.72], "Cl39–Co(s)": [2.32], "Cl39–Al(s)": [2.81]}, "own_bonds_Å": {"C2–H3": 1.18, "Co1–H4": 1.82, "C2–H4": 1.16, "C2–C5": 1.56, "C5–C7": 1.53, "C5–C11": 1.52, "Co1–N19": 2.06, "C15–N19": 1.48, "N19–C20": 1.49, "N19–C24": 1.5, "C24–C27": 1.53, "C27–H29": 1.17, "C27–N30": 1.43, "N30–C31": 1.45, "N30–C35": 1.46, "Co1–Cl39": 2.5}, "bader_charge_e": -1.14, "bader_charges_e": {"Co1": -0.22, "C2": -0.35, "C5": 0.06, "C7": 0.02, "C11": 0.03, "C15": 0.29, "N19": -0.93, "C20": 0.28, "C24": 0.29, "C27": 0.34, "N30": -0.97, "C31": 0.33, "C35": 0.33, "Cl39": -0.59}, "work_function_eV": {"clean": 5.01, "with_it": 3.75}, "d_band_centre_of_the_bonded_atoms_when_clean_eV": -0.72, "moment_of_the_cell_μB": 1.35, "largest_move_of_a_slab_atom_Å": 0.23, "wavenumbers_cm-1": "49 56 68 69 77 85 89 97 106 114 120 136 141 155 172 179 190 199 211 214 218 226 249 263 267 282 290 295 320 348 362 394 430 439 473 481 530 540 632 770 784 826 884 888 905 941 953 984 1010 1026 1029 1035 1049 1056 1068 1082 1091 1115 1128 1141 1156 1162 1197 1215 1227 1261 1263 1290 1324 1329 1330 1344 1364 1374 1384 1393 1399 1411 1413 1418 1421 1424 1426 1428 1434 1436 1437 1441 1444 1447 1454 1492 2080 2178 2351 2692 2739 2810 2880 2891 2906 2916 2930 2946 2966 2973 2978 2990 2997 2998 3001 3010 3014 3021 3023 3035 3055", "structure_Å": "Co1 0.00 0.00 1.67; C2 -0.01 2.57 1.65; H3 1.11 2.96 1.59; H4 0.27 1.67 2.33; C5 -0.64 3.56 2.68; H6 -0.95 4.49 2.14; C7 0.41 4.00 3.71; H8 1.27 4.47 3.22; H9 0.78 3.14 4.29; H10 -0.02 4.72 4.42; C11 -1.89 3.02 3.37; H12 -2.28 3.77 4.07; H13 -2.68 2.77 2.65; H14 -1.66 2.10 3.94; C15 -0.14 -0.53 4.54; H16 -0.04 0.56 4.64; H17 0.24 -1.01 5.46; H18 -1.21 -0.77 4.42; N19 0.63 -0.99 3.36; C20 2.06 -0.63 3.59; H21 2.66 -0.97 2.73; H22 2.43 -1.10 4.52; H23 2.15 0.46 3.67; C24 0.56 -2.48 3.28; H25 0.85 -2.88 4.27; H26 1.31 -2.79 2.54; C27 -0.83 -3.02 2.91; H28 -1.59 -2.23 2.97; H29 -0.81 -3.30 1.77; N30 -1.26 -4.13 3.69; C31 -2.66 -4.46 3.45; H32 -2.83 -4.79 2.39; H33 -3.29 -3.58 3.63; H34 -2.98 -5.27 4.12; C35 -0.40 -5.31 3.63; H36 0.64 -5.04 3.86; H37 -0.75 -6.06 4.36; H38 -0.41 -5.78 2.62; Cl39 -2.47 -0.09 2.08; Al(s) 1.41 0.78 -0.12; Al(s) -1.01 -0.85 -0.20; Co(s) -0.86 1.75 -0.03; Co(s) 1.31 -1.62 -0.12; Co(s) 1.27 3.26 -0.09; Co(s) -3.29 0.08 -0.07"}}, "notes": ["Whatever has over nine atoms other than H is in a wider cell than the rest. Each energy is taken against its own cell's clean slab.", "Another path has a saddle in rev-vdW-DF2, at +0.58 eV from this top.", "Past the top further bonds part, to give Co(tmeda)* + CH3CH(CH2)CH3* + Cl*, so the path doesn't end at the equation's products, and any backward rate follows only from detailed balance."], "doubts": ["Some of these results are doubtful; see the notes after them."], "notes_on_the_results": {"doubts": ["Co(CH3CH(CH2)CH3)(tmeda)Cl* has a moment, but r²SCAN+rVV10 would make the whole slab a magnet. So that method ran without spin, and its energy includes rev-vdW-DF2's change with spin, of -0.47 eV.", "Co(CH3CH(CH2)CH3)(tmeda)Cl* is 0.43 eV higher in rev-vdW-DF2 in the lowest pose found with no bond past the usual limit.", "Co(tmeda)Cl* has a moment, but r²SCAN+rVV10 would make the whole slab a magnet. So that method ran without spin, and its energy includes rev-vdW-DF2's change with spin, of -0.22 eV.", "The top has a moment, but r²SCAN+rVV10 would make the whole slab a magnet. So that method ran without spin, and its energy includes rev-vdW-DF2's change with spin, of -0.17 eV."]}, "run_times": ["a search for a fragment's poses with the learned potential PET-MAD (151 atoms): 1,270 s on 16 vCPUs (AMD EPYC).", "a search for a step's saddles with the learned potential PET-MAD, 2 runs (151 atoms): 3,808 to 6,254 s each on 16 vCPUs (Intel Xeon).", "rev-vdW-DF2 search for a saddle and its ends in our DFT code, with the learned potential PET-MAD choosing the steps, 3 runs (151 atoms): 5,773 to 11,433 s each on 16 vCPUs (AMD EPYC, Intel Xeon).", "rev-vdW-DF2 relaxation of a slab in our DFT code (112 atoms): 90 s on 16 vCPUs (AMD EPYC).", "rev-vdW-DF2 single point on a slab in our DFT code, with a search for lower electronic states, 4 runs (112 to 151 atoms): 52 to 1,877 s each on 16 vCPUs (AMD EPYC, Intel Xeon).", "r²SCAN+rVV10 single point on a slab in our DFT code, with a search for lower electronic states, 2 runs (112 to 151 atoms): 224 to 250 s each on 16 vCPUs (AMD EPYC, Intel Xeon).", "optB88-vdW single point on a slab in our DFT code, with a search for lower electronic states, 2 runs (112 to 151 atoms): 51 to 1,124 s each on 16 vCPUs (AMD EPYC, Intel Xeon).", "RPBE single point on a slab in our DFT code, with a search for lower electronic states, 2 runs (112 to 151 atoms): 48 to 1,626 s each on 16 vCPUs (AMD EPYC).", "searches for saddles and their ends with a learned potential, and not DFT (151 atoms): 45 s on one shared H100.", "rev-vdW-DF2 force constants of an adsorbate by finite differences in our DFT code, 7 runs (151 atoms): 1,857 to 3,883 s each on 16 vCPUs (AMD EPYC, Intel Xeon)."]}